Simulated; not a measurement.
{"formula": "LaBiV2O8", "space_group": "I-4m2", "property": "band gap", "method": {"name": "HSE06, without phonons or spin–orbit coupling, but for the values that name the coupling", "program": "dft"}, "notes": ["HSE06's band edges were sought on its k-mesh, at points where the ground state's bands lie at or near their edges, and where its own levels pointed to a narrower gap. So a place that symmetry doesn't fix is usually taken from those bands, and is only rough.", "The change that spin–orbit coupling makes to the gap is from HSE06 made self-consistent with it.", "Coordinates of k are in the reciprocal axes of the conventional cell."], "values": {"band_gap_eV": 4.46, "gap_type": "indirect", "valence_top_at": "zone-boundary point k = (0.5, 0.5, 0.5)", "conduction_bottom_at": "near k = (0, 0, 0.54)", "least_direct_gap_eV": 4.7, "least_direct_gap_at": "near k = (0.35, 0.35, 0.51)", "band_gap_with_spin_orbit_eV": 4.07, "least_direct_gap_with_spin_orbit_eV": 4.27}, "structure": {"cell": {"a": 7.389, "c": 6.494}, "sites": [["La", "2a", 0, 0, 0], ["Bi", "2c", 0, 0.5, 0.25], ["V", "2b", 0, 0, 0.5], ["V", "2d", 0, 0.5, 0.75], ["O", "8i", 0.1804, 0, 0.6656], ["O", "8i", 0.323, 0, 0.0799]], "relaxed_in": "r²SCAN", "starting_structure": "a calculated one from the Materials Project"}, "ground_state": {"method": "r²SCAN", "program": "dft", "energy_above_hull_meV_per_atom": 7, "band_gap_eV": 3.45, "band_gap_with_spin_orbit_eV": 3.2, "magnetic_order": "none"}, "notes_on_the_results": {"on_the_method": {"known_error": "In our tests on 35 oxides of early transition metals to which it gave over 4 eV, HSE06's gap was always wider than the measured one, mostly an edge of absorption, by 1.0 eV on average."}}, "run_times": {"this_property": ["HSE06 single point with band energies, 2 runs (12 atoms, 3×3×3 k-mesh): 22 s (bands at 4 k-points) and 25 s (bands at 7 k-points) on 16 vCPUs (AMD EPYC).", "HSE06+SOC single point with band energies (12 atoms, 3×3×3 k-mesh, bands at 4 k-points): 2.1 min on 16 vCPUs (AMD EPYC).", "Together these used 46 vCPU-minutes."]}}